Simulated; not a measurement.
{"material": "amorphous SiO₂/largely crystalline HfO₂ with an oxide layer of 75% Sc and 25% V", "family": "dipole layers between amorphous silica and largely crystalline hafnia", "design": {"dopant": "V", "codopant": "Sc", "share": 75}, "added_cations_1e14_per_cm2": {"Sc": 5.44, "V": 1.81}, "method": "Learned potentials made this structure. NEP89 quenched the two films, and PET-MAD relaxed them, and then, with every mass set to 25 u, melted the middle of the stack at 5000 K, held it at 3200 K for 4.5 ps, cooled it to 1400 K in 9 ps and then to 100 K, and relaxed it. r²SCAN at 500 eV (PAW, Γ point, dipole correction) then relaxed it for up to 12 steps, towards 0.12 eV/Å. Atoms tagged 0 stayed where the potentials put them, and those tagged 2 moved as one body. The undoped stacks' and crystalline oxides' values were calculated beforehand in the DFT code, with the same PAW files. A threshold shift is the vacuum step of a blank, which is the same stack with a layer of HfO₂, less this stack's.", "check_against_measurements": "This method missed its check: for six elements, differences between mean shifts were 0.32 V off, where 0.25 was allowed and predicting no change gives 0.44. That supports a large change's direction, and not its size. The other quantities are unchecked. Measured with Sc alone, in other stacks: −0.05 V for a whole film of its oxide, with fixed charge taken out (Adachi et al., ECS Transactions 11(4), 157, 2007). No measured shift was compared for V.", "limits": "There is no silicon channel, gate metal or fixed charge, and the layer was put at the interface by hand. The potentials have no explicit long-range electrostatics. PET-MAD's energies favour large dipoles more than r²SCAN's do, so it probably exaggerates differences between layers. The slab's free faces can set its gap. The melt's height is fixed by an assumed volume for each oxide, which the added thickness mostly repeats.", "note": "This is one small glass. Its step scatters from glass to glass by 0.6 to 1.2 V, depending on the layer, so only the mean of many is a prediction. A state's shares are as the DFT code divides it among the atoms, and another division would give other shares.", "zero_of_the_shifts": "The blank only adds HfO₂ to HfO₂, which should shift nothing, yet its vacuum step lies 0.26 ± 0.05 V from that of the stack with no layer, for an unknown cause. So the zero of these shifts is unsure by about that much, and those from the blank were mostly more negative than the measured ones. This layer's mean shift is negative from the blank and positive from the stack with no layer, so the calculation doesn't show which way it moves a threshold.", "threshold_shift_of_all_cells_V": {"mean": -0.195, "standard_error": 0.083, "cells": 126, "mean_from_the_stack_with_no_layer": 0.074}, "r2SCAN": {"vacuum_step_hafnia_less_silica_eV": -1.637, "slab_gap_eV": 2.779, "highest_filled_state_shares": {"Si": 0.0, "O": 0.94, "Hf": 0.02, "Sc": 0.04, "V": 0.0}, "lowest_empty_state_shares": {"Si": 0.0, "O": 0.25, "Hf": 0.02, "Sc": 0.01, "V": 0.71}, "threshold_shift_V": 0.233, "largest_force_left_eV_per_angstrom": 0.999, "dopants": {"Sc": {"effective_coordination_number": 4.33, "oxygen_bond_angstrom": 2.037, "share_of_its_oxygens_on_Si": 0.41, "share_of_its_oxygens_on_Hf": 0.41}, "V": {"effective_coordination_number": 3.77, "oxygen_bond_angstrom": 1.708, "share_of_its_oxygens_on_Si": 0.38, "share_of_its_oxygens_on_Hf": 0.25}}, "Si_O_Si_bridges": 41, "oxygens_on_one_Si": 14, "O_O_bonds": 0}, "structure_from_the_learned_potentials": {"cell_angstrom": [10.5, 10.5, 29.0], "elements": "Si O Si O O Si Si O Si O O O O Si O Si O O O O Si O Si O O Si Si Si O O O O Si O O Si O O O Si O O O Si O Si O O O O O O O Si Si O O O O O O O Si Si Si O Si O O Si O O O Hf O O O Hf Hf O Hf O O O O O O O O O O Hf O O O Hf O O O Hf O O O O O Hf O O O Hf O Hf O Hf Hf O Hf O O O O O Hf Hf O Hf Hf O O O Hf O Hf Hf O O Hf O O O Hf O Hf Hf O O Sc O O O Sc Sc O O O O O O O Sc V O Sc V O Sc", "tags": "0000110001101111111110100001111010101101010011010100110011100000000011001221112122121221222111111121221122212212212212111222111122122112212221111111111111111111111111", "positions_angstrom": [[4.75, 7.036, 8.676], [2.42, 5.132, 5.93], [0.911, 1.338, 6.194], [9.968, 1.146, 5.426], [5.658, 2.475, 14.614], [7.4, 5.698, 9.339], [4.015, 5.354, 6.307], [6.361, 6.863, 8.886], [9.177, 10.267, 5.858], [10.114, 8.23, 9.707], [4.671, 1.076, 12.408], [8.077, 5.046, 8.028], [3.548, 3.352, 13.16], [3.925, 0.469, 11.075], [6.699, 4.434, 10.071], [9.325, 7.614, 10.978], [2.688, 4.625, 10.558], [0.018, 7.199, 12.039], [4.581, 0.715, 9.578], [4.082, 9.364, 11.428], [1.54, 4.677, 9.451], [4.184, 5.686, 7.916], [3.194, 8.136, 10.87], [8.884, 2.545, 8.14], [4.571, 6.675, 5.519], [6.017, 2.934, 6.282], [1.333, 4.062, 6.523], [4.951, 2.518, 13.119], [9.162, 5.25, 16.796], [0.321, 7.641, 16.891], [2.768, 7.35, 12.205], [9.097, 10.41, 7.498], [0.044, 6.016, 13.131], [2.568, 8.235, 5.538], [2.362, 0.777, 11.12], [8.727, 3.839, 7.167], [8.428, 8.616, 11.911], [6.85, 1.66, 9.892], [7.56, 3.459, 6.078], [9.791, 7.668, 15.674], [10.188, 4.301, 6.53], [9.954, 6.378, 14.611], [1.618, 2.688, 5.688], [0.97, 7.788, 8.891], [1.252, 6.222, 9.005], [9.942, 3.705, 11.511], [4.386, 8.223, 7.615], [0.513, 2.737, 12.275], [6.209, 0.022, 7.534], [9.846, 0.775, 9.912], [0.701, 8.116, 7.356], [10.209, 9.089, 5.338], [0.118, 4.151, 10.102], [6.177, 2.435, 16.157], [6.171, 10.5, 5.904], [0.667, 1.459, 7.794], [8.421, 6.411, 10.383], [6.054, 3.153, 12.108], [4.195, 7.089, 10.162], [5.818, 1.536, 5.443], [7.659, 10.104, 5.328], [1.819, 3.884, 8.045], [4.148, 8.184, 5.992], [5.887, 1.155, 8.644], [1.2, 8.951, 6.052], [4.926, 4.071, 5.89], [9.696, 1.158, 8.384], [5.078, 9.391, 5.403], [9.546, 4.934, 12.478], [7.019, 3.013, 10.802], [1.77, 10.483, 6.064], [5.759, 2.565, 7.853], [2.572, 7.913, 15.43], [4.318, 2.441, 23.247], [0.317, 9.445, 21.659], [6.757, 4.387, 20.03], [4.424, 0.788, 19.163], [5.198, 9.235, 19.499], [6.983, 7.691, 22.144], [2.45, 3.736, 15.741], [4.32, 5.94, 23.246], [3.174, 0.692, 23.669], [9.839, 1.054, 18.806], [5.616, 7.69, 23.617], [1.487, 5.28, 13.325], [0.319, 5.943, 21.659], [5.568, 9.444, 21.661], [4.432, 6.031, 13.912], [0.364, 4.191, 23.614], [8.093, 2.441, 21.856], [8.096, 5.942, 21.854], [3.115, 4.247, 17.476], [6.673, 7.713, 19.957], [9.013, 6.256, 19.18], [1.777, 5.727, 17.974], [5.277, 5.96, 19.497], [9.011, 9.218, 18.917], [1.579, 0.637, 20.089], [8.424, 4.192, 23.667], [0.439, 5.777, 19.498], [5.565, 2.443, 21.66], [3.176, 7.692, 23.668], [2.18, 2.345, 18.06], [1.167, 7.722, 19.824], [0.314, 2.44, 21.656], [9.569, 2.44, 23.244], [3.173, 4.192, 23.672], [6.596, 9.348, 17.899], [5.615, 4.19, 23.616], [9.572, 9.441, 23.247], [6.775, 0.497, 20.033], [9.568, 5.94, 23.244], [0.367, 0.693, 23.616], [8.046, 4.392, 18.368], [1.732, 4.192, 22.143], [2.846, 9.442, 21.857], [3.176, 0.504, 17.577], [5.568, 5.941, 21.659], [4.133, 7.523, 19.765], [9.862, 3.882, 19.012], [1.592, 4.195, 20.106], [8.426, 0.694, 23.671], [4.32, 9.442, 23.246], [6.982, 0.692, 22.146], [7.343, 9.97, 14.228], [0.421, 9.602, 19.42], [7.924, 7.641, 18.25], [1.576, 9.729, 17.772], [2.843, 2.442, 21.858], [2.846, 5.941, 21.857], [5.508, 2.528, 19.498], [5.616, 0.693, 23.618], [1.732, 0.691, 22.142], [2.398, 7.682, 17.317], [6.648, 5.982, 17.89], [8.094, 9.442, 21.863], [1.734, 7.692, 22.143], [4.276, 4.164, 19.348], [8.425, 7.689, 23.67], [0.366, 7.693, 23.615], [6.982, 4.192, 22.143], [7.421, 3.538, 16.368], [7.923, 0.516, 18.417], [0.719, 2.423, 19.474], [5.424, 8.077, 15.155], [6.948, 1.038, 16.562], [3.778, 7.896, 13.962], [7.36, 2.475, 18.67], [8.558, 2.937, 11.269], [7.373, 5.416, 14.623], [5.631, 6.175, 15.532], [3.309, 5.246, 12.319], [9.917, 3.584, 14.761], [4.164, 5.985, 17.107], [9.608, 0.389, 12.915], [5.028, 2.864, 17.257], [4.229, 0.395, 15.939], [8.289, 7.805, 16.281], [2.136, 8.588, 9.724], [5.897, 9.821, 15.924], [8.738, 9.573, 13.423], [9.893, 8.885, 14.57], [1.474, 3.428, 14.146], [8.649, 4.558, 15.368], [3.96, 9.074, 17.843], [0.458, 0.899, 11.45]]}, "structure_after_r2SCAN": {"cell_angstrom": [10.5, 10.5, 29.0], "elements": "Si O Si O O Si Si O Si O O O O Si O Si O O O O Si O Si O O Si Si Si O O O O Si O O Si O O O Si O O O Si O Si O O O O O O O Si Si O O O O O O O Si Si Si O Si O O Si O O O Hf O O O Hf Hf O Hf O O O O O O O O O O Hf O O O Hf O O O Hf O O O O O Hf O O O Hf O Hf O Hf Hf O Hf O O O O O Hf Hf O Hf Hf O O O Hf O Hf Hf O O Hf O O O Hf O Hf Hf O O Sc O O O Sc Sc O O O O O O O Sc V O Sc V O Sc", "tags": "0000110001101111111110100001111010101101010011010100110011100000000011001221112122121221222111111121221122212212212212111222111122122112212221111111111111111111111111", "positions_angstrom": [[4.75, 7.036, 8.676], [2.42, 5.132, 5.93], [0.911, 1.338, 6.194], [9.968, 1.146, 5.426], [5.537, 2.256, 14.377], [7.406, 5.702, 9.323], [4.015, 5.354, 6.307], [6.361, 6.863, 8.886], [9.177, 10.267, 5.858], [10.15, 8.306, 9.726], [4.661, 0.924, 12.223], [8.077, 5.046, 8.028], [3.43, 3.166, 12.884], [3.917, 0.34, 10.897], [6.697, 4.442, 10.046], [9.372, 7.578, 10.938], [2.535, 4.568, 10.524], [0.077, 7.155, 11.977], [4.489, 0.83, 9.447], [4.337, 9.266, 10.992], [1.413, 4.657, 9.406], [4.184, 5.686, 7.916], [3.3, 8.061, 10.829], [8.884, 2.545, 8.14], [4.571, 6.675, 5.519], [6.017, 2.934, 6.282], [1.333, 4.062, 6.523], [4.839, 2.362, 12.912], [9.095, 4.892, 16.509], [-0.481, 7.494, 17.089], [2.881, 7.383, 12.215], [9.097, 10.41, 7.498], [0.168, 5.946, 13.039], [2.568, 8.235, 5.538], [2.332, 0.464, 11.098], [8.727, 3.839, 7.167], [8.438, 8.533, 11.87], [6.846, 1.619, 9.889], [7.56, 3.459, 6.078], [9.491, 7.432, 15.527], [10.188, 4.301, 6.53], [10.049, 6.262, 14.508], [1.618, 2.688, 5.688], [0.97, 7.788, 8.891], [1.09, 6.196, 8.996], [9.924, 3.579, 11.397], [4.386, 8.223, 7.615], [0.519, 2.569, 12.06], [6.209, 0.022, 7.534], [9.802, 0.794, 9.917], [0.701, 8.116, 7.356], [10.209, 9.089, 5.338], [-0.004, 4.055, 9.963], [6.081, 2.108, 15.878], [6.171, 10.5, 5.904], [0.667, 1.459, 7.794], [8.48, 6.381, 10.333], [5.882, 3.149, 11.953], [4.166, 6.861, 10.16], [5.818, 1.536, 5.443], [7.659, 10.104, 5.328], [1.819, 3.884, 8.045], [4.148, 8.184, 5.992], [5.887, 1.155, 8.644], [1.2, 8.951, 6.052], [4.926, 4.071, 5.89], [9.696, 1.158, 8.384], [5.078, 9.391, 5.403], [9.719, 4.828, 12.392], [6.971, 3.005, 10.754], [1.77, 10.483, 6.064], [5.759, 2.565, 7.853], [2.172, 7.307, 15.626], [4.121, 1.981, 22.843], [0.12, 8.985, 21.254], [6.571, 3.973, 19.615], [4.26, 0.39, 18.793], [5.157, 8.872, 19.083], [6.787, 7.231, 21.74], [2.451, 3.301, 15.472], [4.123, 5.48, 22.842], [2.978, 0.232, 23.264], [9.769, 0.556, 18.214], [5.42, 7.229, 23.212], [1.637, 5.27, 13.243], [0.123, 5.483, 21.254], [5.371, 8.984, 21.256], [4.415, 5.566, 13.918], [0.168, 3.731, 23.209], [7.897, 1.981, 21.451], [7.899, 5.481, 21.449], [2.962, 3.863, 17.226], [6.493, 7.248, 19.527], [8.794, 5.76, 18.924], [1.578, 5.33, 17.604], [5.145, 5.549, 19.024], [8.717, 8.861, 18.871], [1.347, 0.165, 19.696], [8.227, 3.731, 23.262], [0.228, 5.292, 19.111], [5.368, 1.982, 21.256], [2.979, 7.232, 23.264], [2.052, 1.925, 17.715], [1.07, 7.256, 19.406], [0.118, 1.98, 21.251], [9.372, 1.98, 22.839], [2.976, 3.732, 23.267], [6.571, 8.952, 17.517], [5.418, 3.73, 23.212], [9.375, 8.98, 22.842], [6.588, 0.068, 19.642], [9.372, 5.48, 22.839], [0.171, 0.232, 23.211], [7.912, 3.976, 18.03], [1.536, 3.731, 21.738], [2.649, 8.982, 21.452], [3.004, 0.106, 17.227], [5.371, 5.481, 21.255], [3.895, 7.157, 19.217], [9.711, 3.413, 18.634], [1.423, 3.731, 19.687], [8.229, 0.233, 23.266], [4.123, 8.981, 22.841], [6.786, 0.231, 21.741], [7.143, 9.813, 14.003], [0.192, 9.127, 19.006], [7.925, 7.244, 17.875], [1.56, 9.215, 17.523], [2.646, 1.982, 21.453], [2.65, 5.48, 21.452], [5.365, 2.113, 19.114], [5.419, 0.233, 23.213], [1.535, 0.23, 21.737], [2.498, 7.257, 17.543], [6.58, 5.58, 17.467], [7.898, 8.982, 21.458], [1.538, 7.231, 21.738], [4.109, 3.732, 19.061], [8.229, 7.228, 23.266], [0.17, 7.232, 23.21], [6.785, 3.731, 21.738], [7.375, 3.145, 16.047], [7.803, 0.11, 18.04], [0.553, 1.946, 19.066], [5.203, 7.744, 14.948], [6.755, 0.676, 16.263], [3.416, 7.282, 14.214], [7.272, 2.043, 18.372], [8.47, 2.923, 11.32], [7.429, 5.038, 14.26], [5.861, 5.924, 15.347], [3.46, 5.109, 12.116], [9.951, 3.277, 14.515], [4.11, 5.585, 17.027], [9.526, 0.328, 12.926], [4.955, 2.539, 16.983], [3.984, 0.098, 15.559], [7.864, 7.284, 15.807], [2.201, 8.462, 9.696], [5.645, 9.5, 15.636], [8.633, 9.495, 13.365], [9.673, 8.789, 14.624], [1.509, 3.309, 13.843], [8.627, 4.157, 15.081], [4.035, 8.765, 17.367], [0.432, 0.667, 11.426]]}, "run_times": ["melt and quench of 2 cells with the learned potential PET-MAD, 64 runs (166 atoms): 2,687 to 6,491 s each on 4 vCPUs (AMD EPYC, Intel Xeon).", "r²SCAN relaxation, 128 runs (166 atoms): 112 to 1,077 s each on 16 vCPUs (AMD EPYC, Intel Xeon).", "HSE06 single point, 4 runs (166 atoms): 555 to 1,062 s each on 16 vCPUs (AMD EPYC, Intel Xeon)."]}